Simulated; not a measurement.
{"formula": "RbKAu2Te2", "space_group": "P-3m1", "property": "relaxed structure and formation energy", "method": {"name": "r²SCAN+rVV10", "program": "our DFT code"}, "notes": ["A learned potential took the relaxation's first steps, and DFT finished it. No distortion of lower symmetry was looked for, except any that an order of spins or orbitals brings, so the crystal may be unstable against one.", "The values with spin–orbit coupling rest on a further run, with no atom moved. All the others leave it out. In our tests on six compounds, our DFT code and VASP differed by 0.01 eV per atom on average in the coupling's effect on the formation energy.", "The hull is built from a list of measured and predicted phases of these elements, in the same method. Most of those were relaxed by a learned potential and then loosely by DFT, which in a few left the potential's cell as it was.", "In our tests the cohesive energies of 22 transition metals missed by 0.4 eV per atom on average, and a compound carries its elements' errors in proportion.", "The formation energy is relative to bcc Rb, bcc K, fcc Au and trigonal Te.", "Our list of phases has no other structure of this formula, so none was compared."], "caution": "Some of these results are doubtful; see the notes after them.", "values": {"formation_energy_eV_per_atom": -0.734, "energy_above_hull_meV_per_atom": 2, "cohesive_energy_eV_per_atom": 3.13, "band_gap_eV": 0.0, "states_at_fermi_level_per_eV_per_atom": 0.02, "unenhanced_sommerfeld_coefficient_mJ_per_K2_per_mol_of_atoms": 0.05, "density_g_per_cm3": 6.79, "volume_Å3_per_atom": 31.53, "magnetic_order": "none", "formation_energy_with_spin_orbit_eV_per_atom": -0.72, "band_gap_with_spin_orbit_eV": 0.0, "states_at_fermi_level_with_spin_orbit_per_eV_per_atom": 0.02, "dimensions_of_bonding": 3, "is_polar": false, "nearest_neighbours_Å": {"Au–Te": 2.71, "K–Au": 3.6, "Rb–Te": 3.73}, "neighbours": {"Rb": "6 Te at 3.73 Å and 6 Au at 3.74 Å [RbTe₆ octahedron, angles 78 to 102°]", "K": "6 Au at 3.60 Å and 6 Te at 3.61 Å [KTe₆ octahedron, angles 81 to 99°]", "Au": "3 Te at 2.71 Å and 3 K at 3.60 Å [AuTe₃ trigonal plane]", "Te": "3 Au at 2.71 Å, 3 K at 3.61 Å and 3 Rb at 3.73 Å [TeAu₃K₃Rb₃ tricapped trigonal prism]"}, "lowest_mixture_of_other_formulas": [{"formula": "KAuTe", "space_group": "P6_3/mmc", "share_of_atoms": 0.5, "formation_energy_eV_per_atom": -0.73, "structure_is_from": "the Materials Project"}, {"formula": "RbAuTe", "space_group": "Pmma", "share_of_atoms": 0.5, "formation_energy_eV_per_atom": -0.741, "structure_is_from": "the Materials Project"}], "energy_above_that_mixture_meV_per_atom": 2}, "structure": {"cell": {"a": 4.702, "c": 9.881}, "sites": [["Rb", "1a", 0, 0, 0], ["K", "1b", 0, 0, 0.5], ["Au", "2d", "1/3", "2/3", 0.2609], ["Te", "2d", "1/3", "2/3", 0.7411]], "relaxed_in": "r²SCAN+rVV10", "before_relaxation": {"source": "a calculated one from the Alexandria database", "space_group": "P-3m1", "cell": {"a": 4.765, "c": 10.33}, "sites": [["Rb", "1a", 0, 0, 0], ["K", "1b", 0, 0, 0.5], ["Au", "2d", "1/3", "2/3", 0.2596], ["Te", "2d", "1/3", "2/3", 0.742]]}}, "notes_on_the_results": {"notes": ["The states at the Fermi level are averaged over about 0.1 eV. The mesh of k-points doesn't resolve so few, so they and the Sommerfeld coefficient are only rough.", "Through its 3 Te, Au shares corners with 6 Au (Au–Te–Au 120°). That count leaves out Rb and K.", "No lower state came from starting with parallel spins.", "It has no gap, as the valence and conduction bands overlap, by at least 0.07 eV.", "With spin–orbit coupling it has no gap, as the valence and conduction bands overlap by at least 0.03 eV. Without it there is none, as they overlap by at least 0.07 eV. The two overlaps come from different k-points, so a change in them needn't all be the coupling's.", "Its bands, in r²SCAN+rVV10, touch or overlap only slightly, and that functional can close a real gap."], "on_the_method": {"known_error": "On compounds with a large volume per atom in our tests, it missed measured formation enthalpies by 0.06 eV per atom and volumes by 1.7% on average. Its competing phases and elements may have used any of our builds. Put on one zero, their energies agreed within 0.13 meV per atom in nine of ten, but about one magnetic run in fifty ended in another state."}}, "run_times": {"relaxation_and_ground_state": ["The learned potential PET-MAD, first guess at the structure, which DFT may not use (6 atoms): 12 s on 4 vCPUs (Intel Xeon).", "Our DFT code, r²SCAN+rVV10 single point, 6 runs (6 atoms): from 8 s (75 k-points, spin-polarised) to 23 s (540 k-points) on 4 vCPUs, summing to 79 s.", "Our DFT code, r²SCAN+rVV10 relaxation (6 atoms, 243 k-points, 5 steps): 8 s on 16 vCPUs (AMD EPYC).", "Our DFT code, r²SCAN+rVV10 single point with band energies, 2 runs (6 atoms, 243 k-points): 7 s (bands at 450 k-points) and 8 s (bands at 139 k-points) on 16 vCPUs (AMD EPYC).", "Our DFT code, r²SCAN+rVV10 single point with band energies, 2 runs (6 atoms, 243 k-points): 6 s (bands at 11 k-points) and 7 s (bands at 14 k-points) on 4 vCPUs (Intel Xeon).", "Our DFT code, r²SCAN+rVV10 single point with density of states (6 atoms, 108 k-points, 864-point k-mesh for the density of states): 14 s on 4 vCPUs (Intel Xeon).", "Our DFT code, r²SCAN+rVV10+SOC single point with density of states (6 atoms, 108 k-points, 864-point k-mesh for the density of states): 39 s on 16 vCPUs (AMD EPYC).", "Our DFT code, r²SCAN+rVV10+SOC single point with band energies (6 atoms, 108 k-points, bands at 11 k-points): 7 s on 16 vCPUs (AMD EPYC).", "Together these used 26 vCPU-minutes."]}}